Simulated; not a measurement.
{"formula": "Au7In2SnSb2", "space_group": "C2/m", "property": "Mössbauer parameters", "of": {"nucleus": "121Sb"}, "method": {"name": "r²SCAN", "program": "dft", "known_error": "In our tests its isomer shifts missed 16 measured ones by 0.5 mm/s on average, and its quadrupole couplings missed 83 measured ones of various elements, three of them Sb's, by 10% in the median."}, "notes": ["The parameters are for atoms at rest. Velocities are for the γ ray of 37.13 keV. The coupling is eQVzz, for the ground level's tabulated quadrupole moment Q of −543 mb (Stone, IAEA, INDC(NDS)-0833, 2021).", "The isomer shift is against InSb, from the density at the nucleus by a straight line that is fitted to the measured shifts of 16 sites. In our tests that line put InSb itself at +0.47 mm/s, and not at zero. How well it ranks similar crystals hasn't been tested.", "Spin–orbit coupling is left out, which can move the gradients at and beside Au, In, Sn and Sb. In our tests it moved some heavy elements' by next to nothing, and Bi's in Bi₂Se₃ by over half."], "values": {"sites": {"Sb": {"isomer_shift_mm_per_s": -2.28, "quadrupole_coupling_mm_per_s": -4.45, "Vzz_1e21_V_per_m2": 10.2, "asymmetry": 0.47, "Vzz_axis": "towards a neighbouring Au"}}}, "structure": {"cell": {"a": 6.075, "b": 5.618, "c": 16.135, "beta": 94.81}, "sites": [["Au", "2a", 0, 0, 0], ["Au", "4i", 0.111, 0, 0.423], ["Au", "8j", 0.2144, 0.2497, 0.8588], ["In", "4i", 0.0622, 0, 0.2577], ["Sn", "2b", 0, 0.5, 0], ["Sb", "4i", 0.3828, 0, 0.5763]], "relaxed_in": "r²SCAN", "starting_structure": "a calculated one from the Alexandria database"}, "ground_state": {"method": "r²SCAN", "program": "dft", "energy_above_hull_meV_per_atom": 104, "magnetic_order": "none"}, "notes_on_the_results": {"notes": ["By Löwdin's projections, Sb's valence shell holds 1.82 s and 3.32 p electrons, of which the p orbital along the axis of Vzz holds 1.07 electrons, and the two across it 1.13 each on average. These counts move charge from anions to cations, so they compare only between sites with like neighbours, and to about 0.03 electron. In our tests an imbalance of under 0.2 electron followed the gradient poorly. In a few test crystals an s electron was worth about −19 mm/s of shift, and a p electron +1."]}, "run_times": {"this_property": ["r²SCAN single point with electric field gradients, 2 runs (12 atoms): 14 s (384 k-points) and 32 s (768 k-points) on 16 vCPUs (Intel Xeon).", "r²SCAN single point (12 atoms, 384 k-points): 42 s on 16 vCPUs (Intel Xeon).", "Together these used 23 vCPU-minutes."]}}